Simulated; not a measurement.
{"formula": "PdPtCuGe", "space_group": "F-43m", "property": "optical response and colour of a metal", "method": {"name": "r²SCAN", "program": "dft", "known_error": "In our tests on 21 metals, its reflectance near 633 nm missed the measured one by 4 percentage points in the median, but by 19 to 28 in copper, TiN and AuAl₂, and in an earlier test by 38 in VN."}, "notes": ["The spectrum is that of independent particles, without local fields or spin–orbit coupling. The free electrons' damping isn't calculated, but taken as 0.1 eV. The transitions between bands are smeared by 0.1 eV, and their lifetimes, which would smooth peaks and dips, are left out.", "A reflectance is a flat surface's at normal incidence, and the colour is that of its mirror reflection in daylight. They and ε are means over polarisations. The film is free-standing and has that mean ε, and the sunlight is AM1.5G. The sphere is far smaller than the wavelength, and a value for a range is a mean over photon energy. The dip is the lowest clear local minimum from 390 to 750 nm, and its place is only rough.", "r²SCAN puts the filled d bands of Cu too high, so any transitions from them begin too low, in a true metal by some tenths of an eV.", "The lowest plasmon is taken as the first energy at which ε₁ rises through zero with an ε₂ under 2, or under 5 if that zero is sharp. The strongest peak of energy loss can lie far higher. Over 8 eV ε₁ often grazes zero, so the plasmon can be many eV wide, and another zero could have counted. Its energy hasn't been tested against measurement."], "values": {"unscreened_plasma_energy_of_free_electrons_eV": 7.12, "lowest_plasmon_eV": 13.43, "interband_onset_eV": null, "reflectance_percent": {"450 nm": 35, "550 nm": 48, "633 nm": 59, "650 nm": 60}, "permittivity_at_633_nm": {"ε1": -6.6, "ε2": 10}, "dip_in_reflectance": {"wavelength_nm": 410, "reflectance_percent": 32}, "interband_ε2": {"0.5 eV": 91, "0.75 eV": 21, "1 eV": 8.2, "1.25 eV": 5.5, "1.5 eV": 6.4, "2 eV": 9.1, "3 eV": 7.4, "5 eV": 6.2}, "plasmonic_quality_−ε1/ε2_at_633_nm": 0.64, "colour_CIELAB": {"L*": 76, "a*": 5, "b*": 17, "C*": 17}, "sunlight_absorbed_by_an_opaque_piece_percent": 33, "daylight_through_a_10_nm_film_percent": 45, "absorption_of_a_small_sphere_in_water_um2_per_um3": {"400 to 700 nm": 26, "700 to 1350 nm": 5.5}, "mean_interband_ε2_from_800_to_2500_nm": 18}, "structure": {"cell": {"a": 6.077}, "sites": [["Pd", "4a", 0, 0, 0], ["Pt", "4b", 0.5, 0.5, 0.5], ["Cu", "4c", 0.25, 0.25, 0.25], ["Ge", "4d", 0.75, 0.75, 0.75]], "relaxed_in": "r²SCAN", "starting_structure": "a calculated one from the Alexandria database"}, "ground_state": {"method": "r²SCAN", "program": "dft", "energy_above_hull_meV_per_atom": 107, "magnetic_order": "none"}, "notes_on_the_results": {"notes": ["The mean ε₁ first rises through zero at 2.61 eV, but with an ε₂ of 7.6 that is too damped to count as a plasmon. The lowest zero that is sharp, or has little loss, is the plasmon at 13.43 eV.", "Up to 8 eV, the mean ε₂ of the transitions between bands has local peaks of 105 at 0.4 eV, 10 at 1.9 eV, 11 at 3.8 eV and 9.1 at 6.3 eV. It is already over 1 at 0.3 eV, the lowest energy that is looked at, so no onset is given. A clear window, in which it stays under 1 just above the plasmon, is looked for only where the plasmon lies under 5 eV.", "Between 0.5 and 5 eV, a small sphere of it in water absorbs with its most prominent peak at 4.55 eV, where its cross-section for each volume is 55 μm² per μm³ and ε is 0.20 + 6.7i. The sphere's plasmon needs ε₁ near −3.5 and a small ε₂."]}, "run_times": {"this_property": ["r²SCAN single point with independent-particle optics (4 atoms, 1,024 k-points, 65 bands, k·p interpolation between the k-points): 25 s on 4 vCPUs (AMD EPYC)."]}}